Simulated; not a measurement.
{"formula": "Y5HfIr6", "space_group": "Cmmm", "property": "optical response and colour of a metal", "method": {"name": "r²SCAN", "program": "dft", "known_error": "In our tests on 21 metals, its reflectance near 633 nm missed the measured one by 4 percentage points in the median, but by 19 to 28 in copper, TiN and AuAl₂, and in an earlier test by 38 in VN."}, "notes": ["The spectrum is that of independent particles, without local fields or spin–orbit coupling. The free electrons' damping isn't calculated, but taken as 0.1 eV. The transitions between bands are smeared by 0.1 eV, and their lifetimes, which would smooth peaks and dips, are left out.", "A reflectance is a flat surface's at normal incidence, and the colour is that of its mirror reflection in daylight. They and ε are means over polarisations. The film is free-standing and has that mean ε, and the sunlight is AM1.5G. The sphere is far smaller than the wavelength, and a value for a range is a mean over photon energy. The dip is the lowest clear local minimum from 390 to 750 nm, and its place is only rough.", "The lowest plasmon is taken as the first energy at which ε₁ rises through zero with an ε₂ under 2, or under 5 if that zero is sharp. The strongest peak of energy loss can lie far higher. Over 8 eV ε₁ often grazes zero, so the plasmon can be many eV wide, and another zero could have counted. Its energy hasn't been tested against measurement."], "values": {"unscreened_plasma_energy_of_free_electrons_eV": 4.66, "least_unscreened_plasma_energy_over_polarisations_eV": 3.55, "polarisation_of_plasmon_and_onset": "along c", "lowest_plasmon_eV": 11.47, "interband_onset_eV": null, "reflectance_percent": {"450 nm": 33, "550 nm": 47, "633 nm": 61, "650 nm": 62}, "permittivity_at_633_nm": {"ε1": -7.5, "ε2": 11}, "dip_in_reflectance": {"wavelength_nm": 470, "reflectance_percent": 33}, "interband_ε2": {"0.5 eV": 75, "0.75 eV": 62, "1 eV": 42, "1.25 eV": 27, "1.5 eV": 18, "2 eV": 10, "3 eV": 8.4, "5 eV": 13}, "plasmonic_quality_−ε1/ε2_at_633_nm": 0.66, "colour_CIELAB": {"L*": 75, "a*": 8, "b*": 18, "C*": 20}, "sunlight_absorbed_by_an_opaque_piece_percent": 38, "daylight_through_a_10_nm_film_percent": 44, "width_of_hyperbolic_range_eV": 0.0, "absorption_of_a_small_sphere_in_water_um2_per_um3": {"400 to 700 nm": 22, "700 to 1350 nm": 4.8}, "mean_interband_ε2_from_800_to_2500_nm": 43}, "structure": {"cell": {"a": 4.708, "b": 14.162, "c": 7.014}, "sites": [["Y", "2a", 0, 0, 0], ["Y", "4i", 0, 0.3339, 0], ["Y", "4j", 0, 0.3322, 0.5], ["Hf", "2d", 0, 0, 0.5], ["Ir", "4l", 0, 0.5, 0.2687], ["Ir", "8n", 0, 0.1601, 0.2574]], "relaxed_in": "r²SCAN", "starting_structure": "a calculated one from the Alexandria database"}, "ground_state": {"method": "r²SCAN", "program": "dft", "energy_above_hull_meV_per_atom": 14, "magnetic_order": "none"}, "notes_on_the_results": {"notes": ["The free electrons' plasma energy is 4.66 eV (3.6 along a, 3.5 along b and 6.3 along c). The plasmon is given for light polarised along c, where the crystal conducts best. That polarisation's ε₁ first rises through zero at 2.47 eV, but with an ε₂ of 5.9 that is too damped to count as a plasmon. The lowest zero that is sharp, or has little loss, is the plasmon at 11.47 eV.", "Up to 8 eV, the mean ε₂ of the transitions between bands has a local peak of 16 at 4.7 eV. For light polarised along c, the ε₂ of the transitions between bands is already over 1 at 0.3 eV, the lowest energy that is looked at, so no onset is given. A clear window, in which it stays under 1 just above the plasmon, is looked for only where the plasmon lies under 5 eV.", "Between 0.5 and 5 eV, a small sphere of it in water absorbs with its most prominent peak at 2.32 eV, where its cross-section for each volume is 31 μm² per μm³ and ε is −2.4 + 6.5i for the polarisation that absorbs most. By 5 eV that cross-section has risen further, to 42. The sphere's plasmon needs ε₁ near −3.5 and a small ε₂.", "From 4.67 eV to 4.86 eV, ε₁ is negative for one polarisation and positive for another, and that is the widest of several such stretches. But to count as hyperbolic it has to be larger in size than ε₂ in both, and no such range is 0.05 eV wide. Within that stretch it comes nearest at 4.74 eV, where ε is −1.6 + 16i along a, −1.2 + 16i along b and 1.4 + 15i along c."]}, "run_times": {"this_property": ["r²SCAN single point with independent-particle optics (12 atoms, 240 k-points, 60-point k-mesh for the optics, 222 bands, k·p interpolation between the k-points): 3.4 min on 4 vCPUs (AMD EPYC)."]}}